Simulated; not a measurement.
{"formula": "La6RuIr", "space_group": "R-3", "property": "Mössbauer parameters", "of": {"nucleus": "99Ru"}, "method": {"name": "r²SCAN", "program": "dft", "known_error": "In our tests its isomer shifts missed 11 measured ones by 0.06 mm/s on average, of a range of 1.9."}, "notes": ["The parameters are for atoms at rest. Velocities are for the γ ray of 89.4 keV. The coupling is eQVzz, for the excited level's tabulated quadrupole moment Q of +231 mb (Stone, IAEA, INDC(NDS)-0833, 2021).", "The isomer shift is against Ru metal, from the density at the nucleus by a straight line that is fitted to the measured shifts of 11 sites. Four of those are complex ions, which we calculated in salts of our own choice. We haven't compared this nucleus's calculated couplings with measured ones.", "Spin–orbit coupling is left out, which can move the gradients at and beside Ir. In our tests it moved some heavy elements' by next to nothing, and Bi's in Bi₂Se₃ by over half."], "values": {"sites": {"Ru": {"isomer_shift_mm_per_s": 0.46, "quadrupole_coupling_mm_per_s": 0.02, "Vzz_1e21_V_per_m2": 0.27, "asymmetry": 0, "Vzz_axis": "along c"}}}, "structure": {"cell": {"a": 6.96, "c": 20.196}, "sites": [["La", "18f", -0.0021, 0.329, 0.9176], ["Ru", "3a", 0, 0, 0], ["Ir", "3b", 0, 0, 0.5]], "relaxed_in": "r²SCAN", "starting_structure": "a calculated one from the Alexandria database"}, "ground_state": {"method": "r²SCAN", "program": "dft", "energy_above_hull_meV_per_atom": 58, "magnetic_order": "none"}, "notes_on_the_results": {"notes": ["By Löwdin's projections, Ru's d orbitals hold 7.53 electrons, and dxy + dx²−y² − (dxz + dyz)/2 − dz² is 0.00, with z along the axis of Vzz. These counts move charge from anions to cations, so they compare only between sites with like neighbours, and to about 0.03 electron. A positive imbalance makes Vzz more positive, but uneven p orbitals, which aren't counted, often outweigh it."]}, "run_times": {"this_property": ["r²SCAN single point with electric field gradients, 2 runs (8 atoms): 18 s (9×9×9 k-mesh) and 25 s (1,600 k-points) on 16 vCPUs (AMD EPYC).", "r²SCAN single point (8 atoms, 7×7×7 k-mesh): 38 s on 4 vCPUs (AMD EPYC).", "Together these used 14 vCPU-minutes."]}}